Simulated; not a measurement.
{"fragment": "CH3NCH2", "formula": "C2H5N", "covered_by": "C*, 16 in the cell, or 11.4 a nm²", "face": "Al₃Ti(110)", "about": "Part of a network of reactions for the thermal atomic layer deposition of Al3Ti on itself. The slab was cut from the crystal at rev-vdW-DF2's lattice (a = 3.833, c = 8.610 Å), and is 8.1 Å thick, with its lowest 57% of atoms held and Al outermost. In rev-vdW-DF2 it had the lowest surface energy of 23 endings of 9 low-index faces that aren't polar, each in its smallest cell, at chemical potentials midway between those of the film's equilibria with its two neighbouring solids. In rev-vdW-DF2's tests of this slab with Cl, CO and an adatom, a finer k-mesh than the energies' moved an energy of adsorption by up to 0.03 eV (1.9%), a wider cell (where the site was the same) by 0.007 eV (0.5%), and more held layers by 0.07 eV (4.5%), where the percentages are of those energies' mean size.", "method": "Plane-wave PAW DFT in our DFT code. rev-vdW-DF2 made the structures and vibrations, from starts that learned potentials proposed, and r²SCAN+rVV10, optB88-vdW and RPBE are single points on those structures. optB88-vdW is close kin to rev-vdW-DF2, so their agreement shows little. RPBE has no dispersion, so it binds large fragments too weakly, to the slab and to each other. A star marks what is adsorbed. Energies are electronic, with no zero-point energy unless they say so. PET-MAD ran with D3 dispersion. The slab is Al66Ti18, with its lowest 48 atoms held, in a cell of 1.40 nm² by 25 Å, with a dipole correction. Its k-mesh is 2×2 shifted for structures and 3×3 shifted for energies, which are extrapolated from a Gaussian smearing of 0.2 eV. Each energy had a search for lower electronic states. rev-vdW-DF2's also tested for a magnet, and the other methods have spin only where it found one. In a bond or a structure the slab's atoms are marked (s) and the layer's (l), and z is from the slab's highest atom under the layer alone. Atoms count as bonded within 1.22 times the sum of their covalent radii plus 0.1 Å, and hollows of different stacking aren't told apart. Wavenumbers are with the slab held still, so by the reduced mass the stretch of a bond to one of its atoms is too low, by up to about half where that atom is much the lighter. The layer is held still too, so the stretch of a heavy atom's bond to one of its light atoms can be several times too low. The layer's copies are spectators, and whatever the equation names is added to them. Every structure has that same count, which stay whole on the slab but are arranged anew, and its energy is taken against the layer alone, as its own search arranged it, which needn't be the lowest way. What is added can squeeze the spectators into the rest of a small cell, which can cost more than on a wide face at this coverage. Only a metal atom that is added, bare or in a complex, may bond to spectators, and not if one of its ligands is their like. Any other bond to one counts as another species, and so as another step. Whether such a layer would form, or last at a process's temperature, isn't tested here.", "the_layer_alone_in_rev-vdW-DF2": {"copies_by_their_bonds": {"C to 4 Al and 1 Ti": 7, "C to 3 Al and 1 Ti": 4, "C to 4 Al and 2 Ti": 4, "C to 5 Al and 1 Ti": 1}, "copies_under_a_slab_atom": 10, "it_rebuilds_the_face": "It moves atoms of the slab by up to about 1.7 Å."}, "known_errors": ["Against 9 binding energies of H, O and small molecules on Ru, Rh and Ir, derived from measurements, the mean absolute error was 0.33 eV (29% of the mean size) in rev-vdW-DF2, 0.49 (43%) in r²SCAN+rVV10, 0.33 (29%) in optB88-vdW and 0.29 (25%) in RPBE. In rev-vdW-DF2, all of them were too strong. RPBE's error is mostly that of NH₃ and two alkanes, which it binds too weakly or not at all. In rev-vdW-DF2, 7 differences between them of over 0.2 eV (0.61 on average) were 25% off, and 100% had the right sign. So rev-vdW-DF2 missed our pass mark (0.2 eV and 25%, with differences under 50% off and 85% right in sign). Trends between faces are barely tested. No measured case had a halogen, a precursor or a large ligand, or was on Mo or a compound.", "That check is of clean faces. Among spectators only two values were checked, water's binding among O on Ru and CO's barrier to burning among O on Rh (with 0.44 of a layer, against the measured 0.5), and the mean absolute error was 0.18 eV (20% of the mean size) in rev-vdW-DF2, 0.33 (37%) in r²SCAN+rVV10, 0.18 (21%) in optB88-vdW and 0.27 (30%) in RPBE. These are too few for a pass.", "A lower arrangement may exist. A fragment that is no step's reactant has seldom had such a start.", "Of 161 random states and tops on covered faces, a search twice as long from another seed found one lower by over 0.1 eV for 29 (18%), by 1.12 eV at most, and only a higher one for 25. It found one for 1 of the 2 that had none.", "In 14 random cases with no spin in the narrower cells, VASP's r²SCAN+rVV10 gave the saddles' heights over their two ends within 0.008 eV of this program's on average (1.0% of their mean size), and 0.04 eV at worst."], "search": "The learned potential PET-MAD relaxed 124 starts, and then 64 changes to the lowest. Some were set aside, as two spectators came within bonding distance (82 starts); it bonded to a spectator (4 starts); one of the slab's atoms left its site (4 starts). Another learned potential relaxed the lowest again. DFT relaxed 5 of the proposed structures.", "reaction": "CH3NCH2(g) → CH3NCH2*", "its_energy_eV": {"covered": {"rev-vdW-DF2": -2.39, "r²SCAN+rVV10": -2.71, "optB88-vdW": -2.54, "RPBE": -1.53, "range": "1.18 eV, 51% of their mean size (0.32 eV without RPBE)", "signs": "agree"}, "clean": {"rev-vdW-DF2": -1.36, "r²SCAN+rVV10": -1.42, "optB88-vdW": -1.43, "RPBE": -0.39}}, "rise_from_the_clean_face_eV": {"rev-vdW-DF2": -1.03, "r²SCAN+rVV10": -1.28, "optB88-vdW": -1.11, "RPBE": -1.14, "range": "0.25 eV, 22% of their mean size (0.25 eV without RPBE)", "signs": "agree"}, "in_rev-vdW-DF2": {"bonded": "C to 1 Al; N to 1 Al and 1 Ti", "bonded_on_the_clean_face": "C to 1 Al; N to 1 Al and 1 Ti", "bonds_to_the_slab_Å": {"C1–Al(s)": [2.02], "N4–Al(s)": [1.9], "N4–Ti(s)": [2.3]}, "own_bonds_Å": {"C1–H2": 1.11, "C1–H3": 1.11, "C1–N4": 1.5, "N4–C5": 1.47, "C5–H6": 1.11, "C5–H7": 1.1, "C5–H8": 1.1}, "bader_charge_e": "not given, as its basins were doubtful", "work_function_eV": {"the_layer_alone": 4.08, "with_it": 3.77}, "to_the_nearest_spectators_Å": ["N4–C(l) 2.80", "N4–C(l) 3.11", "C1–C(l) 3.32"], "structure_Å": "C1 0.00 0.00 1.13; H2 0.17 0.97 1.64; H3 0.25 -0.79 1.87; N4 -1.45 -0.11 0.75; C5 -2.28 0.03 1.95; H6 -3.34 -0.25 1.74; H7 -2.29 1.07 2.32; H8 -1.93 -0.64 2.76; Al(s) 1.06 0.03 -0.58; Ti(s) -2.15 0.78 -1.24; Al(s) -1.61 -1.53 -0.51; C(l) -0.50 -0.46 -1.86; C(l) -3.37 -0.99 -1.53; C(l) 1.44 1.92 -1.15"}, "doubts": ["Some of these results are doubtful; see the notes after them."], "notes_on_the_results": {"doubts": ["CH3NCH2*, with the layer, moves an atom of the slab by about 1.87 Å, so it doesn't simply lie on the face as that was cut."]}, "run_times": ["a search for a fragment's layers with the learned potential PET-MAD (108 atoms): 3,898 s on 16 vCPUs (AMD EPYC).", "anneals by molecular dynamics, and relaxations with a learned potential, and not DFT (100 atoms): 83 s on one shared H100.", "relaxations with a learned potential, and not DFT, 2 runs (100 to 108 atoms): 1 to 2 s each on one shared H100.", "rev-vdW-DF2 relaxation of a slab in our DFT code, 10 runs (100 to 108 atoms): 75 to 198 s each on 16 vCPUs (AMD EPYC, Intel Xeon).", "rev-vdW-DF2 single point on a slab in our DFT code, with a search for lower electronic states, 5 runs (100 to 108 atoms): 25 to 282 s each on 16 vCPUs (AMD EPYC).", "a search for a fragment's poses with the learned potential PET-MAD (92 atoms): 487 s on 16 vCPUs (Intel Xeon).", "a search for a fragment's poses among spectators with the learned potential PET-MAD (108 atoms): 1,172 s on 16 vCPUs (Intel Xeon).", "r²SCAN+rVV10 single point on a slab in our DFT code, with a search for lower electronic states, 2 runs (100 to 108 atoms): 134 to 135 s each on 16 vCPUs (AMD EPYC).", "optB88-vdW single point on a slab in our DFT code, with a search for lower electronic states, 2 runs (100 to 108 atoms): 54 to 76 s each on 16 vCPUs (AMD EPYC).", "RPBE single point on a slab in our DFT code, with a search for lower electronic states, 2 runs (100 to 108 atoms): 35 to 39 s each on 16 vCPUs (AMD EPYC).", "rev-vdW-DF2 force constants of an adsorbate by finite differences in our DFT code, 2 runs (108 atoms): 343 to 1,116 s each on 16 vCPUs (AMD EPYC, Intel Xeon)."]}